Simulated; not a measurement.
{"formula": "Tl2CdCoF6", "space_group": "R-3m", "property": "effective masses", "method": {"name": "r²SCAN+U without spin–orbit coupling or phonons, as the bare bands' conductivity masses, averaged over each edge's carriers at 300 K", "program": "The DFT code and BoltzTraP2 26.3.1"}, "notes": ["A carrier's mass is the harmonic mean over directions.", "The distance to the next band is the least at one k-point, among the states within 0.1 eV of the edge.", "The masses are averaged over magnetic domains.", "Spin–orbit coupling on its heavy atoms can change the masses markedly.", "The moments are held in their order, which a real crystal may have lost at 300 K. Another order, even of nearly the same energy, can halve or double a heavy mass.", "Values are capped at 50 mₑ. A heavier mass is only rough, and the interpolation's noise can make it far too light.", "These masses can depend strongly on the U, and with the same U two codes differed by a quarter in one of our tests. Real carriers in such a crystal may hop as small polarons, which are left out.", "The remaining notes are on the crystal's structure and ground state.", "In our tests on five chlorides and bromides, the gap in r²SCAN with a U was up to 1.5 eV too narrow. We have tested no fluoride, whose gap may be several eV too narrow.", "With spin–orbit coupling a gap in r²SCAN+U is usually too narrow, so it needn't be nearer the real one than the gap without.", "r²SCAN+U can choose the wrong magnetic order, or give one to a crystal that really has none.", "With a U, an order of the d orbitals can distort a crystal far more than it really does."], "caution": "Some of these results are doubtful; see the notes after them.", "structure": {"cell": {"a": 6.027, "c": 14.813}, "sites": [["Tl", "6c", 0, 0, 0.2478], ["Cd", "3a", 0, 0, 0], ["Co", "3b", 0, 0, 0.5], ["F", "18h", 0.1612, 0.8388, 0.5784]], "relaxed_in": "r²SCAN+U (U = 2.3 eV on Co)", "starting_structure": "a calculated one from the Alexandria database"}, "values": {"electron_mass_mₑ": 0.58, "electron_masses_by_direction_mₑ": {"in the ab plane": 0.58, "along c": 0.57}, "electron_density_of_states_mass_mₑ": 0.6, "effective_density_of_conduction_states_at_300_K_per_cm3": 1.2e+19, "distance_to_the_next_conduction_band_of_its_spin_eV": 0.2, "hole_mass_mₑ": 46, "hole_masses_by_direction_mₑ": {"in the ab plane": 37, "along c": "over 50"}, "hole_density_of_states_mass_mₑ": 21, "effective_density_of_valence_states_at_300_K_per_cm3": 2.4e+21, "distance_to_the_next_valence_band_of_its_spin_eV": 0.0}, "ground_state": {"method": "r²SCAN+U", "program": "dft", "energy_above_hull_meV_per_atom": 0, "magnetic_order": "antiferromagnetic"}, "notes_on_the_results": {"notes": ["Holes: 37.4 mₑ in the ab plane and 89 along c, with a harmonic mean of 46.3. Their density-of-states mass, with all bands and valleys, is 20.8 mₑ. At the edge's own wavevector, the next band of its spin lies 0.01 eV lower. Among the states within 0.1 eV of the edge, that vertical distance falls to zero.", "The magnetic cell is twice as large as the crystal's primitive cell. That folds the bands, so the next band can be the same one, brought from another wavevector.", "The remaining notes are on the crystal's structure and ground state.", "The crystal's structure is within 0.1 Å of space group Fm-3m.", "The crystal's relaxation began in space group Fm-3m with 10 atoms in the primitive cell, and didn't keep that symmetry.", "In rougher runs, whose k-points may differ, another magnetic order lies only 1.0 meV per Co above the one that is given, and has a gap in r²SCAN+U that is about 0.3 eV wider."], "on_the_method": {"known_error": "We have no test on magnets or on bands as narrow as its holes', whose masses depend strongly on the functional and the U, and whose real carriers often hop as small polarons."}}, "run_times": {"this_property": ["r²SCAN+U single point with band energies, 5 runs (20 atoms, 108 k-points, spin-polarised): from 23 s (bands at 185 k-points) to 84 s (bands at 320 k-points) on 16 vCPUs, summing to 4.6 min.", "BoltzTraP2, band interpolation and Boltzmann transport (20 atoms, 10 bands, 480 irreducible k-points): 5 s on 4 vCPUs (Intel Xeon).", "Together these used 73 vCPU-minutes."]}}